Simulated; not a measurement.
{"fragment": "Rh(C2H4)F5", "formula": "RhC2H4F5", "face": "RhAl(110)", "about": "Part of a network of reactions for the thermal atomic layer deposition of RhAl on itself. The slab was cut from the crystal at rev-vdW-DF2's lattice (a = 2.990 Å), and is 6.4 Å thick, with its lowest 50% of atoms held and Al and Rh outermost. In rev-vdW-DF2 it had the lowest surface energy of 8 endings of 5 low-index faces that aren't polar, each in its smallest cell, at chemical potentials midway between those of the film's equilibria with its two neighbouring solids. In rev-vdW-DF2's tests of this slab with Cl, CO and an adatom, a finer k-mesh than the energies' moved an energy of adsorption by up to 0.04 eV (2.3%), a wider cell (where the site was the same) by 0.009 eV (0.5%), and more held layers by 0.06 eV (3.7%), where the percentages are of those energies' mean size.", "method": "Plane-wave PAW DFT. rev-vdW-DF2 made the structures and vibrations, from starts that learned potentials proposed, and r²SCAN+rVV10, optB88-vdW and RPBE are single points on those structures. optB88-vdW is close kin to rev-vdW-DF2, so their agreement shows little, and RPBE has no dispersion, so it binds large fragments too weakly. A star marks what is adsorbed. Each fragment is alone in its cell on a clean face, where a film that grows is crowded and rough. Energies are electronic, with no zero-point energy unless they say so. The slab is Al32Rh32, with its lowest 32 atoms held, in a cell of 1.01 nm² by 25 Å, with a dipole correction. Its k-mesh is 2×2 shifted for structures and 3×3 for energies, which are extrapolated from a Gaussian smearing of 0.2 eV. Each energy had a search for lower electronic states. rev-vdW-DF2's also tested for a magnet, and the other methods have spin only where it found one. Free molecules and solids were relaxed in rev-vdW-DF2 too, in cells and meshes of their own, and each method has one cutoff for them and the slab. Atoms count as bonded within 1.22 times the sum of their covalent radii plus 0.1 Å, and hollows of different stacking aren't told apart. Wavenumbers are with the slab held still, so by the reduced mass the stretch of a bond to one of its atoms is too low, by up to about half where that atom is much the lighter.", "search": "The learned potential PET-MAD relaxed 112 starts, which were made by docking it at random sites. It then tried 96 changes to the lowest. Another learned potential relaxed 144 more starts. DFT relaxed 5 of the proposed structures.", "known_errors": ["Against 9 binding energies of H, O and small molecules on Ru, Rh and Ir, derived from measurements, the mean absolute error was 0.33 eV (29% of the mean size) in rev-vdW-DF2, 0.49 (43%) in r²SCAN+rVV10, 0.33 (29%) in optB88-vdW and 0.29 (25%) in RPBE. In rev-vdW-DF2, all of them were too strong. RPBE's error is mostly that of NH₃ and two alkanes, which it binds too weakly or not at all. In rev-vdW-DF2, 7 differences between them of over 0.2 eV (0.61 on average) were 25% off, and 100% had the right sign. So rev-vdW-DF2 missed our pass mark (0.2 eV and 25%, with differences under 50% off and 85% right in sign). Trends between faces are barely tested. No measured case had a halogen, a precursor or a large ligand, or was on Mo or a compound.", "In all 26 whole reactions that were checked against tabulated enthalpies (of metal halides, carbonyls and RuO₄), all four methods put the way from the gaseous precursor to the film too far uphill, by a mean 1.6 to 1.9 eV a molecule (47% to 57% of the mean size). Their spread doesn't show this error, and how it's shared among the steps is unknown.", "A random 75 early fragments were searched again, about three times as hard and from another seed. In rev-vdW-DF2 that found a state over 0.1 eV lower (3% of a mean formation energy) in 6 of them, by at most 0.8 eV. The larger ones among them had had about 50 to 65 starts on PET-MAD, where later ones have 112."], "first_starts_that_became_something_else_on_PET-MAD": {"Rh(C2H4)F3* + 2 F*": 44, "Rh(C2H4)F4* + F*": 20, "Rh(C2H4)F2* + 3 F*": 3, "Rh(C2H4)F* + 4 F*": 1}, "formation_energy_eV": {"reaction": "Rh(solid) + 2 CH4(g) + 5 HF(g) → Rh(C2H4)F5* + 4.5 H2(g)", "rev-vdW-DF2": 1.83, "r²SCAN+rVV10": 1.44, "optB88-vdW": 1.12, "RPBE": 3.39, "range": "2.27 eV, 117% of their mean size (0.71 eV without RPBE)", "signs": "agree"}, "in_rev-vdW-DF2": {"bonded": "F to 1 Al (×3)", "bonds_to_the_slab_Å": {"F9–Al(s)": [1.81], "F10–Al(s)": [1.78], "F12–Al(s)": [1.81]}, "own_bonds_Å": {"Rh1–C2": 2.13, "Rh1–C5": 2.14, "C2–C5": 1.39, "Rh1–F8": 1.9, "Rh1–F9": 2.24, "Rh1–F10": 2.13, "Rh1–F11": 1.89, "Rh1–F12": 2.23}, "bader_charge_e": -1.9, "bader_charges_e": {"Rh1": 1.38, "C2": -0.02, "C5": -0.06, "F8": -0.52, "F9": -0.83, "F10": -0.82, "F11": -0.52, "F12": -0.82}, "work_function_eV": {"clean": 5.05, "with_it": 5.46}, "largest_move_of_a_slab_atom_Å": 0.29, "poses_and_their_eV_above_it_on_the_structures_mesh": [["F to 1 Al (×3)", 0.0], ["F to 1 Al (×3)", 0.39]], "structure_Å": "Rh1 0.00 0.00 2.96; C2 1.39 -0.20 4.55; H3 0.84 0.13 5.43; H4 1.72 -1.24 4.54; C5 1.89 0.72 3.64; H6 2.65 0.43 2.91; H7 1.75 1.79 3.79; F8 -0.59 -1.61 3.77; F9 1.21 -1.56 1.91; F10 -1.80 -0.18 1.82; F11 -0.99 1.15 4.09; F12 0.13 1.95 1.90; Al(s) 1.53 -2.29 0.29; Al(s) -1.98 0.14 0.08; Al(s) -0.22 2.58 0.24"}, "doubts": ["Some of these results are doubtful; see the notes after them."], "notes_on_the_results": {"doubts": ["In DFT 2 of its 5 starts didn't stay whole, and the lowest of those became Rh(C2H4)F3* + 2 F*, so this minimum may be a high and short-lived one, whose energy is no guide to how strongly the face binds it."]}, "run_times": ["a search for a fragment's poses with the learned potential PET-MAD (76 atoms): 619 s on 16 vCPUs (Intel Xeon).", "relaxations with a learned potential, and not DFT (76 atoms): 36 s on one shared H100.", "rev-vdW-DF2 relaxation of a slab, 6 runs (64 to 76 atoms): 21 to 1,032 s each on 16 vCPUs (AMD EPYC, Intel Xeon).", "rev-vdW-DF2 single point on a slab, with a search for lower electronic states, 3 runs (64 to 76 atoms): 12 to 302 s each on 16 vCPUs (AMD EPYC, Intel Xeon).", "r²SCAN+rVV10 single point on a slab, with a search for lower electronic states, 2 runs (64 to 76 atoms): 72 to 391 s each on 16 vCPUs (AMD EPYC, Intel Xeon).", "optB88-vdW single point on a slab, with a search for lower electronic states, 2 runs (64 to 76 atoms): 21 to 41 s each on 16 vCPUs (AMD EPYC).", "RPBE single point on a slab, with a search for lower electronic states, 2 runs (64 to 76 atoms): 18 to 51 s each on 16 vCPUs (AMD EPYC, Intel Xeon).", "rev-vdW-DF2 force constants of an adsorbate by finite differences in the DFT code, 2 runs (76 atoms): 486 to 2,772 s each on 16 vCPUs (Intel Xeon)."]}